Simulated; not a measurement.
{"formula": "ZrGeTe3Se", "space_group": "Cmc2_1", "property": "electric field gradients and quadrupole couplings", "method": {"name": "r²SCAN+rVV10", "program": "dft", "known_error": "In our tests on 74 crystals, 83 quadrupole couplings of various elements lay typically 10% from the measured ones, and within 25% four times in five, though small ones can be far off."}, "notes": ["The gradients are for atoms at rest. Vzz is the tensor's principal value of largest size. A coupling is the size of eQVzz/h, for the isotope's tabulated quadrupole moment Q (Stone, IAEA, INDC(NDS)-0833, 2021). A site's number counts its element's sites in the structure's order.", "Spin–orbit coupling is left out, which can move the gradients at and beside Te. In our tests it moved some heavy elements' by next to nothing, and Bi's in Bi₂Se₃ by over half."], "caution": "Some of these results are doubtful; see the notes after them.", "structure": {"cell": {"a": 3.932, "b": 15.661, "c": 10.97}, "sites": [["Zr", "4a", 0, 0.1539, 0], ["Ge", "4a", 0, 0.2729, 0.2005], ["Te", "4a", 0, 0.2144, 0.4307], ["Te", "4a", 0, 0.4028, 0.6883], ["Te", "4a", 0, 0.4863, 0.4692], ["Se", "4a", 0, 0.129, 0.7401]], "relaxed_in": "r²SCAN+rVV10", "starting_structure": "a calculated one from the Open Quantum Materials Database"}, "values": {"sites": {"Zr": {"Vzz_1e21_V_per_m2": -3.37, "asymmetry": 0.14, "isotope": "91Zr", "quadrupole_coupling_size_MHz": 14.3, "highest_NQR_line_MHz": 4.28}, "Ge": {"Vzz_1e21_V_per_m2": -12.1, "asymmetry": 0.08, "Vzz_axis": "at 63° to its shortest bond (to Se)", "isotope": "73Ge", "quadrupole_coupling_size_MHz": 57.2, "highest_NQR_line_MHz": 9.52}, "Te1": {"Vzz_1e21_V_per_m2": 26.8, "asymmetry": 0.06}, "Te2": {"Vzz_1e21_V_per_m2": 50.9, "asymmetry": 0.07}, "Te3": {"Vzz_1e21_V_per_m2": 70.3, "asymmetry": 0.02}, "Se": {"Vzz_1e21_V_per_m2": -21.0, "asymmetry": 0.8}}}, "ground_state": {"method": "r²SCAN+rVV10", "program": "dft", "energy_above_hull_meV_per_atom": 39, "magnetic_order": "none"}, "notes_on_the_results": {"notes": ["Among the atoms of Ge, Vzz lies along 2 different directions.", "By Löwdin's projections, Ge's p orbital along the axis of Vzz holds 0.93 electrons, and the two across it 0.69 each on average. These counts move charge from anions to cations, so they compare only between sites with like neighbours, and to about 0.03 electron. In our tests such counts followed large changes of a gradient, but not always those of about 10%.", "Where the asymmetry is near 1, Vzz's sign and axis say little.", "The remaining notes are on the crystal's structure and ground state.", "In r²SCAN+rVV10, a gap as narrow as this crystal's is often half the real one, or less."]}, "run_times": {"this_property": ["r²SCAN+rVV10 single point with electric field gradients (12 atoms, 120 k-points): 41 s on 4 vCPUs (AMD EPYC).", "r²SCAN+rVV10 single point (12 atoms, 120 k-points): 57 s on 4 vCPUs (AMD EPYC).", "Together these used 6.5 vCPU-minutes."]}}